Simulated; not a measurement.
{"formula": "Gd7CoI12", "space_group": "P1", "property": "magnetic ground state among collinear orders", "method": {"name": "r²SCAN+rVV10", "program": "dft", "known_error": "On insulators without a U in our tests, it told rightly whether a magnet has a net moment or is an antiferromagnet in 124 of 135, missed measured ordered moments by 0.4 μB on average, and gave an order to 9 of 22 that really have none. Its competing phases and elements may have used any of our builds. Put on one zero, their energies agreed within 0.13 meV per atom in nine of ten, but about one magnetic run in fifty ended in another state."}, "notes": ["The moments are spins alone, and a site's is that within a sphere whose radius is about 0.4 of its atom's shortest bond.", "A label such as Gd5 counts that element's sites, in the structure's order.", "The values with spin–orbit coupling rest on a further run, with no atom moved and the spins started along c. All the others leave it out.", "Without a U, the gap in r²SCAN+rVV10 of a compound with moments on an open d shell can be several times too narrow."], "caution": "Some of these results are doubtful; see the notes after them.", "values": {"magnetic_order": "ferrimagnetic", "kind_of_order_is_decided_in_this_method": true, "net_moment_μB_per_formula_unit": 21.01, "magnetisation_T": 0.34, "site_moments_μB": {"Gd5": -7.25, "Gd7": -7.08, "Gd3": 7.05, "Gd6": 7.05, "Gd4": 7.06, "Gd1": 7.04, "Gd2": 7.07, "Co": -0.96}, "with_spin_orbit": {"sizes_of_spin_moments_μB": {"Gd": {"from": 7.02, "to": 7.21}, "Co": 0.96}, "net_spin_moment_μB_per_formula_unit": 20.97}, "without_it_on_the_same_k_points": {"sizes_of_spin_moments_μB": {"Gd": {"from": 7.04, "to": 7.25}, "Co": 0.96}, "net_spin_moment_μB_per_formula_unit": 21.01}, "list_of_orders": [{"order": "spins opposed in none of the Gd–Gd pairs at 3.75 Å, none at 4.31 Å, 2/3 at 4.90 Å and all of the Co–Gd pairs at 2.66 Å", "energy_meV_per_magnetic_atom": -4.0}, {"order": "Co opposed to Gd (spins opposed in none of the Gd–Gd pairs at 3.75 Å, none at 4.31 Å, none at 4.90 Å and all of the Co–Gd pairs at 2.66 Å)", "energy_meV_per_magnetic_atom": 0}, {"order": "spins opposed in none of the Gd–Gd pairs at 3.75 Å, all at 4.31 Å, none at 4.90 Å and all of the Co–Gd pairs at 2.66 Å", "energy_meV_per_magnetic_atom": 1.4}, {"order": "the ground state's order (spins opposed in 1/3 of the Gd–Gd pairs at 3.75 Å, 5/6 at 4.31 Å, 1/3 at 4.90 Å and 5/6 of the Co–Gd pairs at 2.66 Å)", "energy_meV_per_magnetic_atom": 2.1}]}, "structure": {"cell": {"a": 9.592, "b": 9.616, "c": 9.651, "alpha": 107.54, "beta": 107.38, "gamma": 107.6}, "sites": [["Gd", "1a", 0, 0, 0], ["Gd", "1a", 0.0603, 0.6032, 0.202], ["Gd", "1a", 0.1342, 0.3341, 0.4107], ["Gd", "1a", 0.3268, 0.3993, 0.1318], ["Gd", "1a", 0.5565, 0.828, 0.6244], ["Gd", "1a", 0.7354, 0.2028, 0.0707], ["Gd", "1a", 0.9232, 0.2623, 0.7938], ["Co", "1a", 0.0328, 0.3027, 0.1059], ["I", "1a", 0.109, 0.9843, 0.3324], ["I", "1a", 0.1958, 0.6987, 0.5765], ["I", "1a", 0.2621, 0.3836, 0.7874], ["I", "1a", 0.353, 0.0726, 0.0299], ["I", "1a", 0.4269, 0.7766, 0.266], ["I", "1a", 0.5071, 0.4673, 0.4968], ["I", "1a", 0.5535, 0.1604, 0.7125], ["I", "1a", 0.6401, 0.8277, 0.957], ["I", "1a", 0.7121, 0.5322, 0.179], ["I", "1a", 0.799, 0.2273, 0.4204], ["I", "1a", 0.8906, 0.9078, 0.6265], ["I", "1a", 0.9598, 0.6218, 0.8725]], "relaxed_in": "r²SCAN+rVV10", "starting_structure": "a calculated one from the Open Quantum Materials Database"}, "ground_state": {"method": "r²SCAN+rVV10", "program": "dft", "energy_above_hull_meV_per_atom": 9}, "notes_on_the_results": {"notes": ["By their coarse meshes of k-points, the list's energies can be several meV off.", "The crystal's relaxation began in space group R-3 with 20 atoms in the primitive cell, and didn't keep that symmetry.", "Gd spins are parallel out to 3.69 Å, and opposed in all of the Gd6–Gd7 pairs at 3.73 Å and in none of the Gd1–Gd6 pairs at 3.73 Å.", "This is the lowest state found from 33 collinear starts. The list's distances and energies, per Gd or Co atom, are from rougher runs with fewer k-points, on the structure to which parallel spins first relaxed. With the two compared states relaxed and with the full k-points, this state lies 1.7 meV per Gd or Co atom below the state that parallel spins led to. The order that is lowest in the list ends 2.3 meV per Gd or Co atom above this one. Some spins of a parallel start turned over by themselves, so there is no relaxed parallel state to compare with. The list leaves out further states, from +2.0 up.", "The state that parallel spins led to gains 9.3 meV per Gd or Co atom by a distortion that changes the crystal's symmetry, to which an opposed order led, and the comparison allows for that.", "The ground state's band edges weren't searched for again with spin–orbit coupling, so its gap with that may be too wide."]}}